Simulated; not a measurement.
{"formula": "EuMgH4", "space_group": "Cmc2_1", "property": "dielectric response", "method": {"name": "r²SCAN finite displacements for the vibrations and the Born charges, by forces and Berry phases, and HSE06 perturbation theory for the electronic permittivity, at 0 K, in its magnetic order", "program": "dft", "known_error": "In our tests of this method on magnetic insulators in which HSE06 gave a value, most of them with a U, the electronic permittivity was typically 5% from the measured one (12 crystals, whose mean errors reached 10%), and the static one typically 7% (15, many measured at room temperature, whose mean errors reached 21%)."}, "notes": ["Perturbation theory here doesn't take r²SCAN with spin, so the electronic permittivity is HSE06's, on the same structure. In our tests HSE06's electronic permittivity was 5% below the measured one in MnO, but 20 and 51% above it in two compounds of Eu.", "The indices and the reflectance, at normal incidence, hold well below the gap and above the vibrations, and the polarisability is by Clausius and Mossotti's relation. A single permittivity is a mean over directions, and the single index and the reflectance follow from the mean electronic permittivity. The principal indices are listed lowest first, and the birefringence is their spread.", "Tensors have x along a and y in the plane of a and b, and a Born tensor is that of the atom at its site's listed position, with a row for each direction of the field. An element's sites are numbered in the structure's order.", "The listed frequencies are harmonic, at Γ and transverse, with each degenerate set given once. Stability away from Γ wasn't calculated.", "The static permittivity is for a cell that keeps its shape, so it leaves out any part from a piezoelectric strain.", "The remaining notes are on the crystal's structure and ground state.", "r²SCAN can make the volume of a compound of divalent Eu 5% too small.", "r²SCAN puts europium's filled 4f states too high, so the real gap may be much wider than r²SCAN's.", "r²SCAN can choose the wrong magnetic order, or give one to a crystal that really has none."], "caution": "Some of these results are doubtful; see the notes after them.", "values": {"static_permittivity": 12.0, "electronic_permittivity": 4.68, "ionic_permittivity": 7.34, "refractive_index": 2.16, "principal_refractive_indices": [2.134, 2.168, 2.189], "birefringence": 0.055, "reflectance_below_the_gap": 0.135, "electronic_polarisability_Å3_per_formula_unit": 9.23, "static_permittivity_tensor": [[10.5, 0, 0], [0, 15.2, 0], [0, 0, 10.4]], "electronic_permittivity_tensor": [[4.79, 0, 0], [0, 4.7, 0], [0, 0, 4.56]], "born_charges_e": [{"site": "Eu", "mean": 1.99, "tensor": [[2.28, 0, 0], [0, 1.89, 0], [0, -0.06, 1.79]]}, {"site": "Mg", "mean": 1.82, "tensor": [[1.77, 0, 0], [0, 1.82, -0.03], [0, 0, 1.88]]}, {"site": "H1", "mean": -0.98, "tensor": [[-1.1, 0, 0], [0, -0.95, -0.25], [0, -0.08, -0.89]]}, {"site": "H2", "mean": -0.91, "tensor": [[-0.93, 0, 0], [0, -0.87, -0.04], [0, -0.25, -0.92]]}, {"site": "H3", "mean": -0.96, "tensor": [[-0.97, 0, 0], [0, -0.87, 0.05], [0, 0, -1.03]]}, {"site": "H4", "mean": -0.97, "tensor": [[-1.05, 0, 0], [0, -1.02, -0.08], [0, -0.07, -0.84]]}], "infrared_active_frequencies_cm-1": [71, 76, 178, 181, 190, 235, 248, 497, 540, 594, 663, 699, 702, 761, 767, 799, 879, 893, 924, 974, 1091, 1126, 1218, 1222, 1323, 1385, 1420], "permittivity_that_each_adds": [0.27, 0.9, 0.58, 0.03, 0.02, 0.02, 0.15, 0.61, 0.38, 0.87, 0.69, 1.66, 0.31, 0.14, 0.12, 0.0, 0.11, 0.01, 0.21, 0.01, 0.0, 0.11, 0.01, 0.05, 0.06, 0.01, 0.02], "other_optical_frequencies_cm-1": [85, 198, 728, 813, 865, 1303], "highest_polar_longitudinal_frequency_cm-1": 1436}, "structure": {"cell": {"a": 3.863, "b": 13.105, "c": 5.542}, "sites": [["Eu", "4a", 0, 0.1516, 0], ["Mg", "4a", 0, 0.4163, 0.0505], ["H", "4a", 0, 0.068, 0.5965], ["H", "4a", 0, 0.2971, 0.2522], ["H", "4a", 0, 0.3322, 0.7725], ["H", "4a", 0, 0.4555, 0.4028]], "relaxed_in": "r²SCAN", "starting_structure": "a calculated one from the Materials Project"}, "ground_state": {"method": "r²SCAN", "program": "dft", "energy_above_hull_meV_per_atom": 0, "magnetic_order": "ferromagnetic"}, "notes_on_the_results": {"notes": ["Of the 7.34 that the ions add to the mean permittivity, 1.66 comes from the vibration at 699 cm⁻¹ (kinetic energy 97% H), 0.90 from that at 76 cm⁻¹ (89% Eu) and 0.87 from that at 594 cm⁻¹ (93% H). The lowest vibration that adds 0.1 or more is at 71 cm⁻¹ (97% Eu), and adds 0.27. The polar vibrations' mean frequency, weighted by what each adds and taken over inverse squares, is 174 cm⁻¹.", "The lowest optical vibration's kinetic energy is 97% Eu, and the highest one's 100% H.", "Where the gap without exact exchange is narrow or closed, as it is here, HSE06's electronic permittivity can be far off.", "For comparison, the crystal was relaxed again and calculated wholly in PBEsol, with a U of 8.8 eV on Eu. Its volume there is 0.6% smaller. Its gap on the k-mesh is then 1.39 eV. That gives a mean electronic permittivity of 5.18 and a static one of 12.7, with the lowest vibration at 73 cm⁻¹. That relaxation, and any run in PBEsol with phonons or Berry phases, count in this record's times, but not in its values.", "The remaining notes are on the crystal's structure and ground state.", "Learned potentials relaxed some other structures of this formula and put them higher, and DFT didn't calculate them, so one may still be lower."]}, "run_times": {"this_property": ["r²SCAN finite-difference Γ-point phonons with their ground state (12 atoms, 320 k-points, spin-polarised): 5.0 min on 16 vCPUs (AMD EPYC).", "r²SCAN single point with Berry-phase polarisation, 25 runs (12 atoms, 700 k-points, spin-polarised): 17 to 50 s each on 16 vCPUs (AMD EPYC), summing to 13 min.", "HSE06 single point (12 atoms, 60 k-points, spin-polarised): 30 s on 16 vCPUs (AMD EPYC).", "HSE06 DFPT permittivity and Born charges with their ground state (12 atoms, 60 k-points, further k-points of its own for the field's response, spin-polarised): 2.5 min on 32 vCPUs (AMD EPYC).", "PBEsol+U single point, 2 runs (12 atoms, spin-polarised): 11 s (72 k-points) and 27 s (320 k-points) on 4 vCPUs (AMD EPYC).", "PBEsol+U relaxation (12 atoms, 72 k-points, spin-polarised, 6 steps): 23 s on 4 vCPUs (AMD EPYC).", "PBEsol+U single point with band energies (12 atoms, 320 k-points, bands at 84 k-points, spin-polarised): 13 s on 16 vCPUs (AMD EPYC).", "PBEsol+U single point with band energies (12 atoms, 320 k-points, bands at 18 k-points, spin-polarised): 16 s on 4 vCPUs (AMD EPYC).", "PBEsol+U DFPT Γ-point phonons, permittivity and Born charges with their ground state (12 atoms, 135 k-points, further k-points of its own for the field's response, spin-polarised): 30 s on 16 vCPUs (AMD EPYC).", "Together these used 6.7 vCPU-hours."]}}